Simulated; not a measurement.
{"formula": "La2Mg4PtAg", "space_group": "Amm2", "property": "surface energy and work function", "of": {"face": "(1 0 0)", "terminations": ["LaAg, with Mg at 1.69 Å beneath it as cut", "Mg, with Mg at 0.91 Å and LaPt at 2.47 Å beneath it as cut"]}, "method": {"name": "r²SCAN on a slab", "program": "dft", "known_error": "In our r²SCAN tests, work functions were 0.2 eV too low on average and up to 0.7 (37 faces of 16 crystals), and five elements' mean surface energies within 21% of measurement; compounds' are untested."}, "notes": ["The surface stress is rough: in our test on one face of a metal, it went from 0.8 to 1.9 N/m with the mesh and the thickness.", "The cut breaks 21.3 La–Mg (3.48 to 3.57 Å), 12.8 Mg–Ag (2.87 to 2.91 Å) and 4.3 Mg–Mg (3.38 Å) bonds per nm², for the two new faces together.", "The slab's two sides differ, so its energy and stress are their means, and any pair of numbers is in the order of the terminations.", "The slab is bare and stoichiometric. A learned potential (PET-OMat) chose its cut and starting positions, from which r²SCAN relaxed it, with its middle held. A reconstruction may have been missed, and no other thickness was tried.", "The values leave out spin–orbit coupling."], "values": {"mean_surface_energy_J_per_m2": 1.0, "work_function_eV": [3.03, 3.43], "mean_tensile_surface_stress_averaged_over_directions_N_per_m": 0.6, "outer_atoms_move_out_from_slab_middle_A": [{"La": -0.04, "Ag": -0.15}, {"Mg": -0.14}]}, "structure": {"cell": {"a": 8.324, "b": 4.454, "c": 10.516}, "sites": [["La", "2a", 0, 0, 0], ["La", "2b", 0.5, 0, 0.1168], ["Mg", "4c", 0.1878, 0, 0.7132], ["Mg", "4c", 0.2969, 0, 0.4059], ["Pt", "2a", 0, 0, 0.2835], ["Ag", "2b", 0.5, 0, 0.8298]], "relaxed_in": "r²SCAN", "starting_structure": "a calculated one from the Open Quantum Materials Database", "slab": {"atoms": 16, "thickness_A": 16.6, "surface_cell": {"a": 4.45, "b": 5.71, "gamma": 67.0}}}, "ground_state": {"method": "r²SCAN", "program": "dft", "energy_above_hull_meV_per_atom": 5, "magnetic_order": "none"}, "notes_on_the_results": {"notes": ["Another cut of this face gives 0.99 J/m², as the mean of its two sides."]}, "run_times": {"this_property": ["The learned potential PET-OMat, first guess at the structure, which DFT may not use (8 atoms): 8 s on 4 vCPUs (Intel Xeon).", "The learned potential PET-OMat, screening and relaxations of candidate slabs, 3 runs (at most 112 atoms): from 23 s (1 face) to 2.4 min (13 faces) on 16 vCPUs (AMD EPYC), summing to 3.3 min.", "r²SCAN relaxation in a fixed cell, 5 runs (cell with vacuum): from 45 s (16 atoms, 81 k-points, 4 steps) to 2.8 min (32 atoms, 36 k-points, 5 steps) on 16 vCPUs (Intel Xeon), summing to 8.8 min.", "r²SCAN single point, 10 runs: from 21 s (8 atoms, 1,352 k-points) to 2.2 min (48 atoms, 52 k-points, cell with vacuum) on 16 vCPUs (Intel Xeon), summing to 11 min.", "Together these used 6.2 vCPU-hours.", "These runs were for 5 cuts of its faces together."]}}